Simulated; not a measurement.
{"material": "amorphous Mg₀.₆Zr₀.₄O₁.₄ on GaN", "family": "amorphous insulators on GaN and silicon carbide", "design": {"channel": "GaN", "host": "Mg", "guest": "Zr", "share": 0.4, "nitrogen": 0}, "what": "one cell of amorphous Mg₀.₆Zr₀.₄O₁.₄", "formula": "Mg28Zr19O66", "method": "Quenched from the melt with the learned potential PET-MAD, which also gave the vibrations, and relaxed with its cell in r²SCAN (our DFT code). The gap with vibrations is from one snapshot, so its difference from the gap at rest is noisy. A gap is at Γ. It passes over one filled level for every 20 anions, and up to as many empty ones that are spread over fewer than ten atoms. The optical permittivity is from r²SCAN in VASP.", "check_against_measurements": {"summary": "Barriers for holes were compared with 18 photoemission values from three groups, mostly of simple oxides on GaN. A change of insulator within one group's values was 0.63 eV off, against 1.03 eV for predicting no change, but among the metal oxides alone it was hardly better than predicting no change. Barriers for electrons failed the same check (1.6 eV off, no better than no change), and oxynitrides, the interface's own dipole and the other properties are unchecked.", "properties": {"barrier for holes": {"bar": "missed, with an error in a change of 0.63 eV, where 0.5 was allowed and predicting no change gives 1.03", "least_change_taken_as_resolved": "0.65 eV"}}, "failed": {"barrier for electrons": "an error in a change of 1.63 eV, against a bar of 0.50 and 1.60 for predicting no change"}}, "known_limit": "Against 12 measured cases on GaN and SiC, ten of this method's conduction edges were within about 0.8 eV, as often high as low. MgO's was about 3 eV too low, and that of an oxide of Al and Ti 1.5 eV too high. So a change in the barrier for electrons between insulators was no better than predicting none.", "caveats": ["By our own rule, a cell is partly crystallised if its cations' strongest Bragg peak is over half a perfect crystal's. Glassy ones have 0.15 to 0.4 of it, and some lie between.", "The hybrid's gaps of these glasses can miss those of real films by about 2 eV either way. Silica's is 9.9 eV against a measured 8.9 (Afanas'ev and Stesmans, 2000), and MgO's barriers on GaN are 2.3 eV for holes and 0.1 for electrons, against a measured 1.2 and 2.8 (Supardan and colleagues, 2019)."], "quench_ps": 14.4, "partly_crystallised": false, "density_g_cm3": 3.899, "optical_permittivity_zz": 3.412, "gap_ev": {"r2scan": 4.108, "hse06": 5.12, "dielectric_dependent_pbe0": 6.25, "dielectric_dependent_pbe0_with_vibrations": 6.049}, "cations": {"Mg": {"anions_around": 4.821, "median_bond_angstrom": 2.034}, "Zr": {"anions_around": 5.737, "median_bond_angstrom": 2.086}}, "largest_force_left_ev_angstrom": 0.032, "structure_from_learned_potential": {"lattice_angstrom": [[11.398, 0.0, 0.0], [0.0, 11.398, 0.0], [0.0, 0.0, 11.398]], "sites_fractional": [["O", 0.9549, 0.7654, 0.5974], ["O", 0.6511, 0.4018, 0.0178], ["O", 0.5289, 0.2738, 0.7241], ["Mg", 0.2318, 0.2313, 0.206], ["O", 0.7846, 0.068, 0.5354], ["Zr", 0.5857, 0.1344, 0.8013], ["Mg", 0.8145, 0.6469, 0.1103], ["O", 0.2938, 0.3597, 0.3048], ["Zr", 0.4804, 0.0568, 0.2713], ["Zr", 0.0231, 0.1445, 0.0424], ["Zr", 0.1771, 0.6509, 0.0989], ["O", 0.4463, 0.2095, 0.187], ["O", 0.0428, 0.2253, 0.2149], ["O", 0.7427, 0.7161, 0.7067], ["O", 0.4591, 0.4958, 0.6214], ["Zr", 0.9185, 0.9527, 0.5205], ["Mg", 0.5456, 0.8866, 0.8241], ["Zr", 0.2279, 0.0889, 0.4771], ["O", 0.4426, 0.0403, 0.8437], ["Zr", 0.9789, 0.8659, 0.0603], ["O", 0.1641, 0.481, 0.5492], ["Mg", 0.9616, 0.5117, 0.9591], ["Mg", 0.9864, 0.5804, 0.268], ["Mg", 0.3965, 0.2833, 0.4233], ["O", 0.9245, 0.9351, 0.3422], ["O", 0.7976, 0.2921, 0.3415], ["O", 0.4781, 0.8116, 0.9807], ["O", 0.8526, 0.6653, 0.341], ["Mg", 0.6151, 0.3731, 0.6196], ["O", 0.6154, 0.0666, 0.3857], ["O", 0.6353, 0.6509, 0.0455], ["O", 0.8477, 0.4138, 0.8752], ["Mg", 0.2511, 0.39, 0.97], ["O", 0.2245, 0.9433, 0.5743], ["O", 0.3992, 0.1126, 0.4273], ["O", 0.6403, 0.6124, 0.5083], ["Zr", 0.3184, 0.8278, 0.6704], ["O", 0.1021, 0.0776, 0.9018], ["Mg", 0.4274, 0.4082, 0.7729], ["O", 0.4758, 0.7702, 0.7195], ["O", 0.6064, 0.9922, 0.6878], ["Mg", 0.1169, 0.0118, 0.7402], ["O", 0.2461, 0.9035, 0.8073], ["O", 0.509, 0.5397, 0.8667], ["O", 0.0228, 0.5954, 0.7775], ["Zr", 0.8021, 0.6665, 0.5134], ["Mg", 0.1914, 0.589, 0.8223], ["Mg", 0.306, 0.8572, 0.9622], ["Mg", 0.7946, 0.8277, 0.3019], ["O", 0.9903, 0.3054, 0.6631], ["O", 0.1635, 0.5669, 0.2547], ["O", 0.949, 0.0115, 0.6958], ["Zr", 0.4534, 0.7609, 0.3259], ["O", 0.3916, 0.2805, 0.9187], ["Mg", 0.5275, 0.5045, 0.4562], ["Mg", 0.7665, 0.2806, 0.9366], ["O", 0.3098, 0.0183, 0.0398], ["O", 0.6115, 0.0022, 0.1529], ["Zr", 0.1612, 0.3214, 0.6627], ["Zr", 0.6234, 0.9521, 0.5206], ["O", 0.6842, 0.9337, 0.926], ["O", 0.2909, 0.6718, 0.9407], ["Zr", 0.6961, 0.5267, 0.8998], ["O", 0.1308, 0.5154, 0.9884], ["Mg", 0.3342, 0.5152, 0.2492], ["Mg", 0.0283, 0.0681, 0.3048], ["O", 0.8078, 0.8211, 0.1257], ["O", 0.9566, 0.8502, 0.8838], ["O", 0.2175, 0.1623, 0.7228], ["O", 0.8912, 0.4915, 0.1329], ["O", 0.3657, 0.6729, 0.1717], ["Zr", 0.9008, 0.3358, 0.2161], ["O", 0.1919, 0.2411, 0.0334], ["Mg", 0.2293, 0.9572, 0.1762], ["O", 0.9921, 0.4248, 0.3503], ["Zr", 0.2865, 0.1198, 0.9046], ["O", 0.06, 0.0041, 0.145], ["O", 0.9992, 0.6923, 0.1224], ["Zr", 0.5024, 0.3084, 0.051], ["O", 0.8383, 0.6374, 0.9316], ["O", 0.4781, 0.8504, 0.4789], ["O", 0.6867, 0.4884, 0.7292], ["Zr", 0.9003, 0.7236, 0.7788], ["Mg", 0.3149, 0.5621, 0.5589], ["O", 0.2321, 0.2673, 0.5068], ["O", 0.3808, 0.9077, 0.2569], ["Mg", 0.8494, 0.9955, 0.8439], ["O", 0.8872, 0.022, 0.0113], ["Mg", 0.8538, 0.4204, 0.7027], ["O", 0.2095, 0.08, 0.2997], ["O", 0.7732, 0.1546, 0.8099], ["O", 0.3912, 0.4587, 0.0792], ["O", 0.0441, 0.0809, 0.4783], ["O", 0.2311, 0.6771, 0.6594], ["Mg", 0.8855, 0.378, 0.4755], ["Mg", 0.156, 0.4145, 0.3904], ["Mg", 0.7287, 0.0753, 0.05], ["Mg", 0.8643, 0.1715, 0.6592], ["O", 0.9, 0.528, 0.5686], ["Mg", 0.5776, 0.6293, 0.6772], ["O", 0.756, 0.8453, 0.4779], ["O", 0.2492, 0.4238, 0.7886], ["Zr", 0.4523, 0.6287, 0.0088], ["O", 0.3967, 0.5963, 0.397], ["O", 0.6087, 0.7828, 0.2588], ["O", 0.5556, 0.3374, 0.4551], ["Zr", 0.6309, 0.8436, 0.0743], ["Mg", 0.6931, 0.2142, 0.4478], ["O", 0.8607, 0.2331, 0.0689], ["O", 0.7711, 0.3062, 0.5857], ["Mg", 0.0592, 0.6092, 0.6044], ["O", 0.6169, 0.1853, 0.977], ["O", 0.1697, 0.8267, 0.0729]]}, "structure_after_r2scan": {"lattice_angstrom": [[11.144, 0.009, 0.054], [0.009, 11.648, 0.013], [0.054, 0.013, 11.384]], "sites_fractional": [["O", 0.9524, 0.7648, 0.6019], ["O", 0.6508, 0.4055, 0.0107], ["O", 0.5286, 0.2702, 0.7201], ["Mg", 0.2374, 0.2318, 0.2075], ["O", 0.7814, 0.0676, 0.5332], ["Zr", 0.5879, 0.1359, 0.7993], ["Mg", 0.8146, 0.6505, 0.1078], ["O", 0.2918, 0.3623, 0.3062], ["Zr", 0.4684, 0.0544, 0.2701], ["Zr", 0.0289, 0.1446, 0.0451], ["Zr", 0.1741, 0.655, 0.0982], ["O", 0.4415, 0.2093, 0.1907], ["O", 0.0454, 0.222, 0.22], ["O", 0.7414, 0.7005, 0.7183], ["O", 0.4572, 0.4896, 0.6196], ["Zr", 0.9163, 0.9515, 0.5232], ["Mg", 0.5437, 0.8884, 0.8229], ["Zr", 0.2276, 0.0894, 0.4808], ["O", 0.4464, 0.0436, 0.8506], ["Zr", 0.9767, 0.8708, 0.0641], ["O", 0.1629, 0.4743, 0.5553], ["Mg", 0.9617, 0.5082, 0.9612], ["Mg", 0.9847, 0.5825, 0.2703], ["Mg", 0.3984, 0.2815, 0.4195], ["O", 0.9268, 0.9312, 0.3463], ["O", 0.7886, 0.2965, 0.326], ["O", 0.4762, 0.8094, 0.9768], ["O", 0.8527, 0.6683, 0.3484], ["Mg", 0.6156, 0.3673, 0.6145], ["O", 0.6148, 0.0608, 0.3767], ["O", 0.6345, 0.6533, 0.0463], ["O", 0.8489, 0.4185, 0.87], ["Mg", 0.2523, 0.3919, 0.9733], ["O", 0.2192, 0.9476, 0.5769], ["O", 0.4048, 0.1134, 0.4355], ["O", 0.6376, 0.6132, 0.5093], ["Zr", 0.323, 0.824, 0.6577], ["O", 0.1059, 0.0736, 0.9034], ["Mg", 0.4332, 0.4077, 0.7751], ["O", 0.479, 0.77, 0.7187], ["O", 0.6005, 0.9954, 0.6851], ["Mg", 0.1256, 0.008, 0.7399], ["O", 0.2541, 0.8967, 0.7994], ["O", 0.5085, 0.5451, 0.861], ["O", 0.0264, 0.5994, 0.7774], ["Zr", 0.8011, 0.67, 0.5203], ["Mg", 0.1964, 0.5877, 0.8214], ["Mg", 0.3036, 0.8584, 0.9584], ["Mg", 0.7924, 0.8262, 0.306], ["O", 0.9949, 0.3006, 0.6817], ["O", 0.1623, 0.5765, 0.254], ["O", 0.9527, 0.0104, 0.6947], ["Zr", 0.4482, 0.7585, 0.3284], ["O", 0.3977, 0.2826, 0.9216], ["Mg", 0.5282, 0.5031, 0.4548], ["Mg", 0.7721, 0.2823, 0.9315], ["O", 0.3094, 0.0184, 0.0413], ["O", 0.5975, 0.9971, 0.1504], ["Zr", 0.1663, 0.3193, 0.6701], ["Zr", 0.6149, 0.9551, 0.5179], ["O", 0.6835, 0.9325, 0.9267], ["O", 0.2887, 0.6734, 0.9405], ["Zr", 0.6992, 0.5282, 0.8917], ["O", 0.1315, 0.516, 0.9928], ["Mg", 0.3296, 0.5162, 0.2502], ["Mg", 0.0271, 0.0683, 0.3067], ["O", 0.8047, 0.8237, 0.1281], ["O", 0.954, 0.8537, 0.8884], ["O", 0.2256, 0.1624, 0.727], ["O", 0.891, 0.4968, 0.1355], ["O", 0.3693, 0.6721, 0.172], ["Zr", 0.9069, 0.3403, 0.2098], ["O", 0.1954, 0.2421, 0.034], ["Mg", 0.2273, 0.9551, 0.1765], ["O", 0.9916, 0.4259, 0.3476], ["Zr", 0.2905, 0.1237, 0.9081], ["O", 0.0582, 0.0039, 0.15], ["O", 0.9954, 0.6982, 0.1244], ["Zr", 0.5054, 0.3102, 0.055], ["O", 0.8424, 0.6358, 0.9336], ["O", 0.4646, 0.8495, 0.4852], ["O", 0.6842, 0.4785, 0.7246], ["Zr", 0.9033, 0.7249, 0.7846], ["Mg", 0.3137, 0.5578, 0.5561], ["O", 0.2284, 0.2645, 0.5077], ["O", 0.3747, 0.9018, 0.2598], ["Mg", 0.8564, 0.0005, 0.8462], ["O", 0.8836, 0.0309, 0.0166], ["Mg", 0.8573, 0.4165, 0.6976], ["O", 0.2203, 0.0805, 0.2999], ["O", 0.7765, 0.155, 0.8057], ["O", 0.3932, 0.4595, 0.0792], ["O", 0.0406, 0.0842, 0.4779], ["O", 0.2331, 0.676, 0.6505], ["Mg", 0.8649, 0.393, 0.4595], ["Mg", 0.1521, 0.3981, 0.4027], ["Mg", 0.7149, 0.0647, 0.0434], ["Mg", 0.8706, 0.1714, 0.6532], ["O", 0.8987, 0.5276, 0.5648], ["Mg", 0.5718, 0.6228, 0.68], ["O", 0.7504, 0.846, 0.4858], ["O", 0.252, 0.4237, 0.7935], ["Zr", 0.4523, 0.6284, 0.0079], ["O", 0.3951, 0.5949, 0.3972], ["O", 0.607, 0.7841, 0.263], ["O", 0.5585, 0.3386, 0.4496], ["Zr", 0.6244, 0.8409, 0.0756], ["Mg", 0.6944, 0.2088, 0.439], ["O", 0.8878, 0.2555, 0.052], ["O", 0.7767, 0.3035, 0.5762], ["Mg", 0.06, 0.6066, 0.6047], ["O", 0.622, 0.1891, 0.9781], ["O", 0.1682, 0.8287, 0.0722]]}, "run_times": ["r²SCAN and HSE06 on the channel's crystal in our DFT code (4 atoms): 11 s on 16 vCPUs (Intel Xeon).", "melt, quench and vibrations of the glass with PET-MAD, 6 runs (113 atoms): 1,947 to 2,046 s each on 4 vCPUs (AMD EPYC).", "r²SCAN relaxation of the glass in our DFT code, 6 runs (113 atoms): 136 to 338 s each on 16 vCPUs (AMD EPYC, Intel Xeon).", "levels of the glass in our DFT code, once with HSE06 and twice with dielectric-dependent PBE0, 6 runs (113 atoms): 216 to 600 s each on 16 vCPUs (AMD EPYC, Intel Xeon).", "melt and quench of the insulator on the channel with PET-MAD, 10 runs (297 atoms): 811 to 1,640 s each on 16 vCPUs (AMD EPYC, Intel Xeon).", "r²SCAN relaxation of the stack in our DFT code, 10 runs (387 atoms): 334 to 731 s each on 16 vCPUs (AMD EPYC)."]}